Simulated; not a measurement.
{"formula": "C4H15N9O12", "space_group": "P-1", "property": "relaxed structure and formation energy", "method": {"name": "r²SCAN+rVV10", "program": "dft", "known_error": "On molecular and organic crystals with hydrogen in our tests, none with a Hubbard U, it put 14 formation energies 0.1 eV per atom below their measured enthalpies, and made volumes 5% too small, on average. Its competing phases and elements may have used any of our builds. Put on one zero, their energies agreed within 0.13 meV per atom in nine of ten, but about one magnetic run in fifty ended in another state."}, "notes": ["The hull is built from a list of measured and predicted phases of these elements, in the same method. Most of those were relaxed by a learned potential and then loosely by DFT, which in a few left the potential's cell as it was.", "The formation energy leaves out zero-point energy, which matters with so much hydrogen, and in our tests those of compounds rich in N–H bonds lay 0.06 to 0.19 eV per atom below their measured enthalpies.", "The cohesive energy is relative to free atoms, and not to free molecules.", "An organic compound can lie far above the hull and still keep, since its bonds change only over high barriers.", "The groups are judged by their atoms' distances, and leave out bonds to metals.", "A label such as C1 counts that element's sites, in the structure's order.", "The formation energy is relative to graphite, H₂ molecules, O₂ molecules and N₂ molecules.", "Our list of phases has no other structure of this formula, so none was compared.", "In a crystal of molecules, the gap in r²SCAN+rVV10 was typically 35 to 45% narrower than by G₀W₀ in our tests."], "structure": {"cell": {"a": 7.906, "b": 8.537, "c": 11.035, "alpha": 108.41, "beta": 92.76, "gamma": 104.31}, "sites": [["C", "2i", 0.0025, 0.3602, 0.3185], ["C", "2i", 0.0328, 0.5313, 0.3141], ["C", "2i", 0.323, 0.4684, 0.1084], ["C", "2i", 0.3852, 0.6191, 0.0743], ["H", "2i", 0.0494, 0.4591, 0.7636], ["H", "2i", 0.1005, 0.8905, 0.0648], ["H", "2i", 0.1155, 0.0423, 0.6582], ["H", "2i", 0.1575, 0.2028, 0.5973], ["H", "2i", 0.2103, 0.9103, 0.4348], ["H", "2i", 0.1979, 0.9063, 0.2083], ["H", "2i", 0.2316, 0.0803, 0.1617], ["H", "2i", 0.2924, 0.214, 0.7274], ["H", "2i", 0.3229, 0.9252, 0.0929], ["H", "2i", 0.3116, 0.6171, -0.0122], ["H", "2i", 0.3473, 0.6991, 0.5101], ["H", "2i", 0.3544, 0.0416, 0.8822], ["H", "2i", 0.4196, 0.9719, 0.6301], ["H", "2i", 0.4403, 0.202, 0.4999], ["H", "2i", 0.483, 0.3253, 0.4021], ["O", "2i", 0.076, 0.1678, 0.4064], ["O", "2i", 0.1089, 0.2082, 0.051], ["O", "2i", 0.1289, 0.3579, 0.9238], ["O", "2i", 0.1404, 0.8105, 0.3569], ["O", "2i", 0.1493, 0.9237, 0.7929], ["O", "2i", 0.2265, 0.7223, 0.8407], ["O", "2i", 0.2194, 0.4368, 0.4822], ["O", "2i", 0.3197, 0.0557, 0.5591], ["O", "2i", 0.3569, 0.3092, 0.2392], ["O", "2i", 0.4603, 0.1329, 0.9324], ["O", "2i", 0.4793, 0.9011, 0.668], ["O", "2i", 0.4847, 0.4282, 0.71], ["N", "2i", 0.1012, 0.3176, 0.404], ["N", "2i", 0.1301, 0.7675, 0.7743], ["N", "2i", 0.1449, 0.6676, 0.3916], ["N", "2i", 0.1823, 0.3386, 0.0249], ["N", "2i", 0.2123, 0.9496, 0.1317], ["N", "2i", 0.2134, 0.1348, 0.6414], ["N", "2i", 0.3993, 0.4467, 0.2161], ["N", "2i", 0.4742, 0.7561, 0.5603], ["N", "2i", 0.4811, 0.2517, 0.867]], "relaxed_in": "r²SCAN+rVV10", "before_relaxation": {"source": "a measured one from the Crystallography Open Database", "space_group": "P-1", "cell": {"a": 8.113, "b": 8.629, "c": 11.133, "alpha": 106.97, "beta": 93.53, "gamma": 105.55}, "sites": [["C", "2i", 0.0032, 0.3593, 0.316], ["C", "2i", 0.032, 0.5313, 0.314], ["C", "2i", 0.3242, 0.4649, 0.1068], ["C", "2i", 0.386, 0.6169, 0.073], ["H", "2i", 0.037, 0.462, 0.747], ["H", "2i", 0.107, 0.886, 0.08], ["H", "2i", 0.135, 0.051, 0.66], ["H", "2i", 0.156, 0.182, 0.594], ["H", "2i", 0.198, 0.895, 0.423], ["H", "2i", 0.209, 0.914, 0.21], ["H", "2i", 0.22, 0.066, 0.155], ["H", "2i", 0.294, 0.21, 0.708], ["H", "2i", 0.297, 0.926, 0.098], ["H", "2i", 0.317, 0.616, 0], ["H", "2i", 0.355, 0.692, 0.51], ["H", "2i", 0.374, 0.047, 0.885], ["H", "2i", 0.421, 0.949, 0.622], ["H", "2i", 0.45, 0.2, 0.494], ["H", "2i", 0.483, 0.313, 0.398], ["O", "2i", 0.0739, 0.1674, 0.4036], ["O", "2i", 0.1155, 0.2017, 0.0465], ["O", "2i", 0.1306, 0.3572, 0.9256], ["O", "2i", 0.1324, 0.8085, 0.3577], ["O", "2i", 0.1483, 0.9225, 0.793], ["O", "2i", 0.2082, 0.7245, 0.8516], ["O", "2i", 0.214, 0.4348, 0.4818], ["O", "2i", 0.32, 0.055, 0.5572], ["O", "2i", 0.3514, 0.3069, 0.2394], ["O", "2i", 0.4668, 0.1331, 0.9322], ["O", "2i", 0.4708, 0.8942, 0.6645], ["O", "2i", 0.4849, 0.4351, 0.7135], ["N", "2i", 0.0988, 0.3165, 0.4024], ["N", "2i", 0.1228, 0.7688, 0.7788], ["N", "2i", 0.1439, 0.6639, 0.3898], ["N", "2i", 0.1853, 0.3354, 0.0245], ["N", "2i", 0.2115, 0.9485, 0.1359], ["N", "2i", 0.2184, 0.134, 0.6386], ["N", "2i", 0.3984, 0.4425, 0.2141], ["N", "2i", 0.4715, 0.7534, 0.5596], ["N", "2i", 0.4837, 0.2545, 0.8674]]}}, "values": {"formation_energy_eV_per_atom": -0.294, "energy_above_hull_meV_per_atom": 583, "cohesive_energy_eV_per_atom": 3.88, "band_gap_eV": 2.13, "gap_is_direct": false, "least_direct_gap_eV": 2.15, "density_g_per_cm3": 1.87, "volume_Å3_per_atom": 8.48, "magnetic_order": "none", "covalent_groups_of_non_metals_per_formula_unit": {"C2H2N3O5": 2, "NH4": 1, "H3NO": 1, "H4NO": 1}, "dimensions_of_bonding": 0, "is_polar": false, "nearest_neighbours_Å": {"H–O": 0.99, "H–N": 1.02, "C–H": 1.09, "O–N": 1.24, "C–N": 1.29}, "neighbours": {"C1 and C3": "2 N at 1.38 to 1.40 Å and 1 C at 1.43 to 1.44 Å", "C2 and C4": "1 H at 1.09 Å, 1 N at 1.29 Å and 1 C at 1.43 to 1.44 Å (N–C–C 126°)", "H1 and H10": "1 C at 1.09 Å", "H2, H3, H7, H9 and H15": "1 N at 1.03 Å, facing 1 O at 1.85 to 1.96 Å (N–H···O 137 to 177°)", "H4 and H6": "1 N at 1.02 to 1.03 Å, facing 1 O at 2.07 to 2.08 Å (N–H···O 134 to 174°)", "H5, H12 and H13": "1 O at 0.99 to 1.02 Å, facing 1 O at 1.52 to 1.74 Å (O–H···O 166 to 176°)", "H8 and H11": "1 N at 1.04 Å, facing 1 N at 1.92 to 1.98 Å (N–H···N 149 to 157°)", "H14": "1 N at 1.05 Å, facing 1 O at 1.70 Å (N–H···O 155°)", "O1, O2, O3, O5, O6, O7, O9 and O12": "1 N at 1.24 to 1.25 Å", "O4, O10 and O11": "1 H at 0.99 to 1.02 Å and 1 N at 1.40 to 1.41 Å", "O8": "1 N at 1.40 Å", "N1, N2, N4 and N7": "2 O at 1.24 to 1.25 Å (120° apart) and 1 C at 1.38 to 1.40 Å", "N3 and N9": "1 C at 1.29 Å and 1 O at 1.40 Å (C–N–O 109 to 111°)", "N5": "4 H (1 at 1.02 and 3 at 1.03 Å)", "N6 and N8": "3 H at 1.03 to 1.05 Å and 1 O at 1.40 to 1.41 Å"}, "lowest_mixture_of_other_formulas": [{"formula": "NH4HCO3", "space_group": "Pccn", "share_of_atoms": 0.583, "formation_energy_eV_per_atom": -0.965, "structure_is_from": "the Materials Project"}, {"formula": "N2", "space_group": "P4_2/mnm", "share_of_atoms": 0.167, "formation_energy_eV_per_atom": -0.047, "structure_is_from": "the Materials Project"}, {"formula": "CO2", "space_group": "Pa-3", "share_of_atoms": 0.125, "formation_energy_eV_per_atom": -1.384, "structure_is_from": "the Materials Project"}, {"formula": "H2O", "space_group": "R-3", "share_of_atoms": 0.125, "formation_energy_eV_per_atom": -1.067, "structure_is_from": "the Materials Project"}], "energy_above_that_mixture_meV_per_atom": 583}, "measured": ["Measured at 173 K: a = 8.113 Å, b = 8.629 Å, c = 11.133 Å, α = 106.97°, β = 93.53° and γ = 105.55° (Yin et al., Journal of Materials Chemistry A, 2018; COD 7237159). The relaxed volume is 4.5% smaller. In the measured cell, the relaxed fractional coordinates put every atom within 0.23 Å of its measured place.", "Measured: volume 8.87 Å³/atom (173 K, diffraction)."], "notes_on_the_results": {"notes": ["DFT reaches this structure both by itself and after a learned potential has taken the relaxation's first steps. No distortion of lower symmetry was looked for, except any that an order of spins or orbitals brings, so the crystal may be unstable against one.", "The strongest bonds, judged by their lengths, form separate C₂H₂O₅N₃, NH₃OH, NH₄ and NH₂OH groups, and the shortest contact between those is H–O at 1.52 Å. Between atoms other than H it is O–O at 2.54 Å.", "No moments survive from a start with parallel spins.", "The band gap is indirect, from a point near k = (0.39, 0.32, −0.52) to the zone-boundary point k = (0, 0.5, 0). The least direct gap lies at the zone-boundary point k = (0, 0.5, 0). Here k is in the reciprocal axes of the conventional cell."]}, "run_times": {"relaxation_and_ground_state": ["The learned potential PET-MAD, first guess at the structure, which DFT may not use (80 atoms): 73 s on 4 vCPUs (AMD EPYC).", "r²SCAN+rVV10 single point, 2 runs (80 atoms, 18 k-points, spin-polarised): 25 to 39 s each on 16 vCPUs (Intel Xeon).", "r²SCAN+rVV10 relaxation, 3 runs (80 atoms): from 50 s (60 k-points, 2 steps) to 60 s (12 k-points, 12 steps) on 16 vCPUs (Intel Xeon), summing to 2.8 min.", "r²SCAN+rVV10 single point with band energies, 2 runs (80 atoms, 18 k-points): 44 s (bands at 54 k-points) and 49 s (bands at 70 k-points) on 16 vCPUs (Intel Xeon).", "Together these used 91 vCPU-minutes."]}}